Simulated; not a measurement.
{"formula": "CaZrS3", "space_group": "Pnma", "property": "Bader charges", "method": {"name": "r²SCAN, with Bader's analysis of the density", "program": "our DFT code", "known_error": "In our tests on over 100 crystals, our DFT code's and VASP's mean charges of an element differed by 0.01 e in the median, and by about 0.3 e at most, in perchlorates, where our DFT code's match a calculation with all the electrons."}, "notes": ["Sites are numbered by element in the order of the structure's list, and are given only where an element's atoms differ by 0.05 e or more.", "A Bader charge is not an oxidation state: in a salt it's usually smaller, and in an alloy it also counts how the atoms share the space.", "Our own script averages the atoms' charges, and gives any maximum of the density on a bond between two like atoms of a non-metal or metalloid to those atoms.", "The remaining notes are on the crystal's structure and ground state.", "A crystal with this formula and space group has been made, but this one began from another, predicted structure, and needn't have the same arrangement of atoms.", "The gap in r²SCAN is typically 20 to 30% too narrow, by our tests."], "values": {"mean_charges_e": {"Ca": 1.53, "Zr": 2.19, "S": -1.24}, "charges_of_unlike_sites_e": {"S1": -1.19, "S2": -1.31, "S3": -1.21}, "mean_basin_volumes_Å3": {"Ca": 13.0, "Zr": 12.7, "S": 26.2}}, "structure": {"cell": {"a": 7.172, "b": 3.853, "c": 15.087}, "sites": [["Ca", "4c", 0.1246, 0.25, 0.2066], ["Zr", "4c", 0.2582, 0.25, 0.9553], ["S", "4c", 0.0147, 0.25, 0.4074], ["S", "4c", 0.1686, 0.25, 0.7924], ["S", "4c", 0.3747, 0.25, 0.556]], "relaxed_in": "r²SCAN", "starting_structure": "a calculated one from the Alexandria database"}, "ground_state": {"method": "r²SCAN", "program": "our DFT code", "energy_above_hull_meV_per_atom": 41, "magnetic_order": "none"}, "notes_on_the_results": {"notes": ["The remaining notes are on the crystal's structure and ground state.", "Another structure of this formula, one from the Materials Project in space group Pnma too but with its atoms arranged differently, lies 13 meV per atom below the crystal."]}, "run_times": {"this_property": ["Our DFT code, r²SCAN single point with Bader charges (20 atoms, 96 k-points): 40 s on 4 vCPUs (AMD EPYC)."]}}